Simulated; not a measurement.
{"formula": "RhH2F6", "space_group": "C2/c", "property": "refractive index and optical absorption", "method": {"name": "r²SCAN+rVV10 by independent particles, moved to HSE06's gap, without excitons, local fields, phonons or spin–orbit coupling", "program": "dft", "known_error": "We have no test on magnets, and in our tests on 54 other crystals with direct gaps over 1.2 eV, it missed the refractive index measured below the gap by 3% on average."}, "notes": ["The onsets share the error of HSE06's gap. In our one test on a magnet of a 4d or 5d metal HSE06's gap was about 2 eV wider than the measured one, and in 44 magnetic insulators of 3d metals it missed by 0.7 eV on average.", "Coordinates of k are in the reciprocal axes of the conventional cell.", "The remaining notes are on the crystal's structure and ground state.", "Without a U, the gap in r²SCAN+rVV10 of a compound with moments on an open d shell can be several times too narrow.", "r²SCAN+rVV10 can choose the wrong magnetic order, or give one to a crystal that really has none."], "caution": "Some of these results are doubtful; see the notes after them.", "values": {"refractive_index_at_long_wavelengths": 1.68, "electronic_permittivity": 2.84, "refractive_index_at_589_nm": 1.76, "refractive_index_at_589_nm_by_polarisation": {"at 36° from a": 1.62, "along b": 1.79, "at 29° from c": 1.86}, "birefringence_at_long_wavelengths": 0.176, "birefringence_at_589_nm": 0.233, "abbe_number": null, "onset_of_direct_absorption_at_1_per_μm_eV": 2.5, "onset_above_band_gap_eV": 0.0, "onset_of_direct_absorption_at_10_per_μm_eV": 4.2, "direct_absorption_at_589_nm_per_μm": 0, "efficiency_of_an_ideal_solar_cell_0.5_μm_thick_by_direct_absorption_percent": 7.8}, "structure": {"cell": {"a": 9.557, "b": 8.408, "c": 5.04, "beta": 97.51}, "sites": [["Rh", "4e", 0, 0.0965, 0.25], ["H", "8f", 0.1336, 0.4762, 0.803], ["F", "8f", 0.1081, 0.081, 0.6112], ["F", "8f", 0.1178, 0.2421, 0.1254], ["F", "8f", 0.1365, 0.4354, 0.6296]], "relaxed_in": "r²SCAN+rVV10", "starting_structure": "a calculated one from the Alexandria database"}, "ground_state": {"method": "r²SCAN+rVV10", "program": "dft", "energy_above_hull_meV_per_atom": 51, "magnetic_order": "ferromagnetic", "kind_of_order_is_decided_in_this_method": false}, "notes_on_the_results": {"notes": ["Every transition is moved up by 1.69 eV, which makes the least direct gap 2.50 eV, as in HSE06. That is also its band gap.", "The transition across r²SCAN+rVV10's least direct gap, at the zone-boundary point k = (1, 0, 0), is forbidden or nearly so: its Kane energy 2|p|²/m is under 0.01 eV. No transition at that point up to 3.0 eV higher has a mean Kane energy of 1 eV.", "Some polarisation reaches 1 per μm at 2.50 eV, but from 2.95 to 4.04 eV none does, and only at 4.24 eV do they all. The first polarisation lies at 10° from c and the last along b, 90° apart. In between, the strongest absorption falls back to 0.00 per μm, at 3.08 eV.", "Up to 10 eV, the mean ε₂, smoothed by 0.1 eV, has 6 peaks, of which the lowest in energy and the most prominent are 0.75 at 2.7 eV, 2.1 at 4.4 eV, 1.3 at 7.1 eV and 7.0 at 8.4 eV.", "The mean index rises by 0.2304 from 656 to 486 nm, for an Abbe number of 3.3, which doesn't count, since the crystal absorbs at or near those wavelengths.", "Sunlight (AM1.5G) offers 6.1 mA/cm² above the band gap of 2.50 eV, of which a film 500 nm thick on a mirror, with no reflection at its front, absorbs 3.9. With only the radiative loss of a perfect absorber with that gap, a film's efficiency would be 7.8%. That is as uncertain as the absorption near the edge.", "The shift exceeds the gap that it corrects, so the strength of the absorption near the edge is uncertain. Where that absorption is strong, the index is uncertain too, even at long wavelengths. In a magnet one shift for all transitions is crude, and those within an ion's own shell, which colour many such crystals, are missing. Local fields would lower the index and the absorption most for light polarised perpendicular to its chains.", "A weaker band lies below the main absorption, and the onset at 1 per μm may be either's.", "The remaining notes are on the crystal's structure and ground state.", "The magnetic order is undecided, since the lowest states are too close to rank with confidence.", "The ground state leaves out spin–orbit coupling, which is strong on Rh, and can change or remove the moments, and with them the order and any gap."]}, "run_times": {"this_property": ["HSE06 single point with band energies (18 atoms, 36 k-points, bands at 6 k-points, spin-polarised): 57 s on 16 vCPUs (Intel Xeon).", "r²SCAN+rVV10 single point with independent-particle optics (18 atoms, 192 k-points, 48-point k-mesh for the optics, 120 bands, k·p interpolation between the k-points, spin-polarised): 52 s on 16 vCPUs (Intel Xeon).", "r²SCAN+rVV10 single point with independent-particle optics (18 atoms, 192 k-points, 1 k-point for the optics, 33 empty bands, spin-polarised): 41 s on 16 vCPUs (Intel Xeon).", "Together these used 40 vCPU-minutes."]}}